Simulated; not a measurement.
{"what": "the Al 2p, N 1s and O 1s XPS lines at a defect", "defect": "Al in place of Ti", "place": "in the electrode's outer plane at interface 1", "stack": "orthorhombic Hf₀.₅Zr₀.₅O₂ between TiN(111) electrodes with 5.6 more O per nm²", "series": ["XPS lines: The electrode's outermost Ti site at interface 1, in a stack of orthorhombic Hf₀.₅Zr₀.₅O₂ between TiN(111) electrodes with 5.6 more O per nm², by what takes it"], "model": "The clean cell has 374 atoms and an area of 160 Å², with sides of 15.2 and 10.5 Å. It repeats the electrode and the oxide with no vacuum, so it's a shorted capacitor with two interfaces, whose outer planes of metal are 18.1 Å apart. The electrode is 7 atomic planes of rock-salt TiN(111), ending in Ti. It's strained by +1.6% and +1.3% in the plane, to fit the oxide, which has r²SCAN's lattice. The oxide has 9 O atoms beyond its formula for each interface. Its interior is polarised across the layers, from interface 2 towards interface 1, and its planes of Hf and Zr alternate. From interface 1 to 2, its planes of 12 cations have 20, 24, 25, 24, 24, 24 and 21 O atoms before, between and after them. The oxide's first layer at interface 1 is polarised the other way, which makes a head-to-head wall about 5 Å in, with an extra O atom. The learned potential PET-MAD annealed its faces from 2200 K, with springs that kept the electrode whole and the layers from mixing. r²SCAN took the lowest of 3 such stacks, tried 14 local disturbances on it (none of the last round lowered it by over 0.06 eV), and relaxed its atoms and period. It is one model, and a real interface has many structures. The Zr atoms at the head-to-head wall can trap electrons, which then count in the charge state of a defect beside them.", "method": "XPS binding energies by ΔSCF in VASP 6.6.1, with plane waves to 420 eV and PAW potentials, in the meta-GGA r²SCAN, the meta-GGA LAK and the GGA PBEsol, each self-consistent. A binding energy is the total energy with one core electron taken from one atom, less the ground state's, with the atoms held. The valence electrons relax about the hole. The hole is spherical and has no spin, and the other core electrons are frozen, so there are no multiplets, spin–orbit splittings, satellites or widths. The structures were relaxed beforehand in our DFT code's r²SCAN. The runs have the one k-point (¼, ¼, 0), 0.2 eV of Gaussian smearing and no spin. The electron goes to the Fermi level, so the cell stays neutral. The hole's periodic images are removed by this study's own model of a Gaussian charge between grounded plates, with the oxide's calculated optical permittivity. The metal's electrons screen the hole, partly on its own atom, whose gain is counted in the bands within about 1 eV of the Fermi level. Holes are made only in the metal and within about 5.5 Å of it, since in so small a cell a further one and its images can pull the oxide's conduction band down to the Fermi level. The defect has the lowest form that a search found near its site, from starts that were built by rule or proposed by learned potentials. It's named as it was built, and its bonds show what it became. Only a few of the added and near atoms have a hole. Most near ones were picked for a bond to an added atom or for the largest change of their potential in our DFT code, so they aren't typical. The Fermi level sets its charge. Its own images are removed by that model too, with the static permittivity and a charge that is fitted to the far atoms' levels. The PAW files are Al_GW, Hf_sv_GW, N, O, Ti_sv and Zr_sv. Where mixing didn't settle, a run went on by direct minimisation, and any error from FEXCP is that first try's.", "known_errors": "Against measurements, this study's HSE06 values (r²SCAN's at metals) were off on average by 0.32 eV (28.4%) in 55 shifts of atoms at interfaces or defects (with the right sign in 50 of the 51 of 0.3 eV or more), 0.33 eV (12.1%) in 16 shifts between layers (with the right sign in 16 of the 16 of 0.3 eV or more) and 0.42 eV (42% of a typical shift of 1 eV) in 38 lines counted from another element's or from a metal's Fermi level. Our marks are 25% with nine right signs in ten for each of the first two groups, and 0.5 eV for the third. By those, the first misses. Without GeO₂'s values, whose miss led us to change Ge's PAW file, the first group was 0.29 eV (26.6%) off, and the first misses. 49 more measured values have no calculated one. A measured peak's assignment to a bonding is itself often inferred, and some were measured on another shell, as Ga's and Ge's 3d. Of the shifts in the first two groups, O's 12 were 0.50 eV (32.1%) off. As a test of the frozen core, HSE06's shifts between gas molecules were set against all-electron ΔSCF in PySCF: Al 2p was, on average over 2 shifts, 0.15 eV (12%) off; N 1s was, on average over 5 shifts, 0.07 eV (2%) off; O 1s was, on average over 15 shifts, 0.02 eV (1%) off. The oxide's binding energies include this model's interface dipole, and are probably too high: against 18 measurements, such stacks' barriers for electrons in our DFT code's HSE06 were 0.8 eV off on average (25%) with oxidised interfaces and 1.3 eV (42%) with stoichiometric ones, mostly too low. In r²SCAN, in two stacks on Ru, a 4 × 4 mesh of k-points lowered the metal's line by 0.12 to 0.13 eV, which can be most of a metal atom's shift, and six of the oxide's by up to 0.06 eV (6% of a shift of 1 eV). In four stacks, twice the area moved eight of the oxide's lines by −0.07 to +0.12 eV. It raised most those whose hole draws part of an electron into the oxide, as happens where the barrier is low. ", "notes": ["The oxide's first layer at interface 1 is polarised the other way, which makes a head-to-head wall about 5 Å in, with an extra O atom. The Zr atoms at the head-to-head wall can trap electrons, which then count in the charge state of a defect beside them.", "No value is given where the hole and its periodic images pull an empty level of the oxide down to the Fermi level, and so draw electrons from the metal, which sudden photoemission need not do. That is so in r²SCAN, LAK and PBEsol for O186 in the clean stack and O174 in the clean stack."], "conventions": "A shift is positive where the binding energy is higher, and counts from a layer's mean line in the clean stack: N 1s from that of the electrode and O 1s from that of the orthorhombic Hf₀.₅Zr₀.₅O₂. A mean line is that of the layer's regular inner atoms, with their mean initial state and the mean screening of up to three of them. In the oxide they are those 3 to 5.5 Å from the metal, which screens them more than it would a thick film, and so unevenly that this zero is uncertain by a few tenths of an eV. A shift's initial-state part is that of the core's Kohn–Sham level in the ground state, and its final-state part is the rest, which comes from how the hole is screened. Each binding energy is calculated as a difference from the same line in a gas, and put on an absolute scale by the measured Al 2p at 79.33 eV in Al(C₅H₇O₂)₃ (as given in Schaaf, Lawrence Berkeley Laboratory preprint LBL-4176, 1975, on an old scale that is probably about 0.2 eV low), N 1s at 405.56 eV in NH₃ (as given in Huang, J. Chem. Theory Comput., 20, 7990, 2024) and O 1s at 539.9 eV in H₂O (as given in Huang, J. Chem. Theory Comput., 20, 7990, 2024). A shift uses no measured value. Bader charges are our DFT code's, in r²SCAN, without the hole. Atoms keep their numbers in the clean stack. A depth counts from the plane that divides two layers, which an interface's own atoms can lie on either side of. Added atoms follow the last. A change is an atom's binding energy with the defect, less its own in the clean stack. Places in Å count from the defect's centre, with z across the layers.", "mean_lines_of_the_clean_stack": [{"line": "N 1s", "layer": "electrode", "inner_atoms": 20, "of_which_a_hole_counts_in_the_mean": 1, "shift_eV": "the zero", "N 1s binding energy from the Fermi level, eV": {"r²SCAN": 396.98, "LAK": 396.9, "PBEsol": 397.24}, "standard_deviation_of_their_initial_state_shifts_in_PBEsol_eV": 0.02}, {"line": "O 1s", "layer": "orthorhombic Hf₀.₅Zr₀.₅O₂", "inner_atoms": 49, "of_which_a_hole_counts_in_the_mean": 1, "shift_eV": "the zero", "O 1s binding energy from the Fermi level, eV": {"r²SCAN": 531.78, "LAK": 531.75, "PBEsol": 531.77}, "standard_deviation_of_their_initial_state_shifts_in_PBEsol_eV": 0.37, "part of the line that is screening by the other layers, in the continuum model, eV": -0.31}], "the_same_atoms_in_the_clean_stack": [{"atom": "N101", "place": "1.1 Å into the electrode from the electrode's outer plane at interface 1", "bonds_angstrom": {"Ti138": 2.067, "Ti121": 2.068, "Ti122": 2.083, "Ti83": 2.105, "Ti99": 2.12, "Ti81": 2.13}, "bader_charge": -1.9, "N 1s shift, eV": {"r²SCAN": 0.63, "LAK": 0.64, "PBEsol": 0.58}, "parts_of_PBEsol's_shift_eV": {"initial_state": 0.45, "final_state": 0.13}, "N 1s binding energy from the Fermi level, eV": {"r²SCAN": 397.61, "LAK": 397.54, "PBEsol": 397.82}}, {"atom": "O142", "place": "1.5 Å outside the electrode's outer plane at interface 1", "bonds_angstrom": {"Hf155": 2.14, "Ti140": 2.171, "Ti121": 2.286, "Hf154": 2.302, "Ti124": 2.425}, "bader_charge": -1.44, "O 1s shift, eV": {"r²SCAN": 0.06, "LAK": 0.12, "PBEsol": 0.05}, "parts_of_PBEsol's_shift_eV": {"initial_state": 0.55, "final_state": -0.5}, "O 1s binding energy from the Fermi level, eV": {"r²SCAN": 531.85, "LAK": 531.87, "PBEsol": 531.82}}], "with_the_defect": [{"place": "in the electrode's outer plane at interface 1", "new_bonds_angstrom": {"N101–Al375": 2.04, "N104–Al375": 2.0, "N120–Al375": 2.03, "O142–Al375": 2.14, "O143–Al375": 1.94, "O363–Al375": 1.93}, "atoms_with_a_hole": [{"atom": "Al375", "which": "added", "place": "in the electrode's outer plane at interface 1", "bonds_angstrom": {"O363": 1.927, "O143": 1.937, "N104": 1.996, "N120": 2.029, "N101": 2.035, "O142": 2.144}, "bader_charge": 2.56, "Al 2p binding energy from the Fermi level, eV": {"r²SCAN": 75.47, "LAK": 75.57, "PBEsol": 75.28}}, {"atom": "N101", "which": "bonded to the added Al", "place": "1.0 Å into the electrode from the electrode's outer plane at interface 1", "bonds_angstrom": {"Al375": 2.035, "Ti138": 2.067, "Ti122": 2.091, "Ti83": 2.121, "Ti99": 2.13, "Ti81": 2.227}, "bader_charge": -1.98, "N 1s shift, eV": {"r²SCAN": 0.38, "LAK": 0.4, "PBEsol": 0.33}, "parts_of_PBEsol's_shift_eV": {"initial_state": 0.14, "final_state": 0.19}, "N 1s binding energy from the Fermi level, eV": {"r²SCAN": 397.36, "LAK": 397.3, "PBEsol": 397.57}, "change_eV": {"r²SCAN": -0.25, "LAK": -0.24, "PBEsol": -0.25}, "parts_of_PBEsol's_change_eV": {"initial_state": -0.31, "final_state": 0.06}}, {"atom": "O142", "which": "bonded to the added Al", "place": "1.4 Å outside the electrode's outer plane at interface 1", "bonds_angstrom": {"Al375": 2.144, "Ti140": 2.188, "Hf155": 2.202, "Hf154": 2.322, "Ti124": 2.425}, "bader_charge": -1.5, "O 1s shift, eV": {"r²SCAN": 0.13, "LAK": 0.18, "PBEsol": 0.1}, "parts_of_PBEsol's_shift_eV": {"initial_state": 0.5, "final_state": -0.4}, "O 1s binding energy from the Fermi level, eV": {"r²SCAN": 531.91, "LAK": 531.93, "PBEsol": 531.87}, "change_eV": {"r²SCAN": 0.06, "LAK": 0.06, "PBEsol": 0.05}, "parts_of_PBEsol's_change_eV": {"initial_state": -0.06, "final_state": 0.11}}], "near_atoms_angstrom": {"Al375": [0.0, 0.0, 0.0], "O363": [1.35, 0.84, 1.08], "O143": [-1.28, 0.77, 1.23], "N104": [1.41, -0.84, -1.13], "N120": [-1.46, -0.85, -1.13], "N101": [-0.02, 1.68, -1.15], "O142": [-0.16, -1.71, 1.28], "Ti83": [1.5, 0.87, -2.4], "Ti99": [-1.53, 0.86, -2.42], "Ti82": [-0.03, -1.78, -2.42], "Ti125": [3.02, 0.0, -0.14], "Ti122": [1.52, 2.66, -0.14], "Ti124": [1.57, -2.64, -0.14], "Ti140": [-1.55, -2.66, -0.13], "Ti138": [-1.53, 2.67, -0.15], "Ti137": [-3.11, -0.02, -0.15], "Hf156": [0.34, 1.85, 2.62]}, "PBEsol's initial-state changes of the near atoms' lines, with no hole, eV": {"O363 1s": -0.12, "O143 1s": -0.05, "N104 1s": -0.24, "N120 1s": -0.27, "N101 1s": -0.31, "O142 1s": -0.06, "Ti83 2p": 0.09, "Ti99 2p": 0.13, "Ti82 2p": 0.1, "Ti125 2p": -0.03, "Ti122 2p": -0.05, "Ti124 2p": -0.03, "Ti140 2p": 0.0, "Ti138 2p": -0.05, "Ti137 2p": -0.03, "Hf156 4f": 0.1}}], "agreement_of_the_functionals_on_the_changes": {"margin": 0.1, "all methods": {"on_each_atom's_sign": {"agree": 1, "disagree": 0, "too_close_to_tell": 1}, "on_each_pair's_order": {"agree": 1, "disagree": 0}}, "LAK against r²SCAN": {"on_each_atom's_sign": {"agree": 1, "disagree": 0, "too_close_to_tell": 1}, "on_each_pair's_order": {"agree": 1, "disagree": 0}, "mean_difference": 0.005, "mean_absolute_difference_as_percent_of_the_mean_size": 3.2, "mean_absolute_difference_in_changes_between_atoms_as_percent_of_their_mean_size": 3.2}, "PBEsol against r²SCAN": {"on_each_atom's_sign": {"agree": 1, "disagree": 0, "too_close_to_tell": 1}, "on_each_pair's_order": {"agree": 1, "disagree": 0}, "mean_difference": -0.005, "mean_absolute_difference_as_percent_of_the_mean_size": 3.2, "mean_absolute_difference_in_changes_between_atoms_as_percent_of_their_mean_size": 3.2}}, "median minutes for one hole on 32 CPUs, with each functional starting from the last one's orbitals": {"PBEsol": 29.3, "r²SCAN": 21.1, "LAK": 23.0}, "run_times": ["single points of the ground state in VASP, in PBEsol, then r²SCAN, then LAK, 2 runs (374 atoms): 4,543 to 5,352 s each on 32 vCPUs (AMD EPYC).", "single points with a core hole in VASP, in PBEsol, then r²SCAN, then LAK, 9 runs (374 atoms): 2,807 to 10,112 s each on 32 vCPUs (AMD EPYC, Intel Xeon)."]}